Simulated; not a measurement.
{"formula": "Cs2MnF6", "space_group": "Fm-3m", "property": "refractive index and optical absorption", "method": {"name": "r²SCAN+U by independent particles, moved to HSE06's gap, without excitons, local fields, phonons or spin–orbit coupling", "program": "dft", "known_error": "We have no test on magnets, and in our tests on 54 other crystals with direct gaps over 1.2 eV, it missed the refractive index measured below the gap by 3% on average."}, "notes": ["In a magnet one shift for all transitions is crude, and those within an ion's own shell, which colour many such crystals, are missing.", "The onsets share the error of HSE06's gap. In our tests on 44 magnetic insulators of 3d metals, HSE06 missed the measured gap, mostly an edge of absorption, by 0.7 eV on average, and was usually too wide.", "The remaining notes are on the crystal's structure and ground state.", "In our tests on five chlorides and bromides, the gap in r²SCAN with a U was up to 1.5 eV too narrow. We have tested no fluoride, whose gap may be several eV too narrow.", "r²SCAN+U can choose the wrong magnetic order, or give one to a crystal that really has none."], "caution": "The crystal's structure or ground state is in some doubt; see the notes after the results.", "values": {"refractive_index_at_long_wavelengths": 1.53, "electronic_permittivity": 2.34, "refractive_index_at_589_nm": 1.54, "abbe_number": 49, "onset_of_direct_absorption_at_1_per_μm_eV": 6.29, "onset_above_band_gap_eV": 0.72, "onset_of_direct_absorption_at_10_per_μm_eV": 6.55, "direct_absorption_at_589_nm_per_μm": 0, "efficiency_of_an_ideal_solar_cell_0.5_μm_thick_by_direct_absorption_percent": 0.0}, "structure": {"cell": {"a": 8.945}, "sites": [["Cs", "8c", 0.25, 0.25, 0.25], ["Mn", "4a", 0, 0, 0], ["F", "24e", 0.203, 0, 0]], "relaxed_in": "r²SCAN+U (U = 1.7 eV on Mn)", "starting_structure": "a calculated one from the Materials Project"}, "ground_state": {"method": "r²SCAN+U", "program": "dft", "energy_above_hull_meV_per_atom": 0, "magnetic_order": "ferromagnetic", "kind_of_order_is_decided_in_this_method": false}, "notes_on_the_results": {"notes": ["Every transition is moved up by 1.62 eV, which makes the least direct gap 5.76 eV, as in HSE06. The band gap in HSE06 is 5.56 eV, and without phonons nothing is absorbed between the two.", "The transition across r²SCAN+U's least direct gap, at X, is forbidden or nearly so: its Kane energy 2|p|²/m is under 0.01 eV. The first transition at that point whose mean Kane energy is 1 eV or more lies 1.03 eV higher.", "Direct absorption that is under 1 per μm, but can still matter in a thick piece, begins at the least direct gap of 5.76 eV.", "Up to 13 eV, the mean ε₂, smoothed, has 5 peaks, of which the lowest in energy and the most prominent are 2.6 at 6.7 eV, 2.8 at 7.4 eV, 4.9 at 8.1 eV and 3.3 at 9.7 eV.", "The remaining notes are on the crystal's structure and ground state.", "The magnetic order is undecided, since the lowest states are too close to rank with confidence.", "The gap depends on the order: in r²SCAN+U and on the same k-points, another state, with opposed spins and no net moment, has a gap that is 0.12 eV wider."]}, "run_times": {"this_property": ["HSE06 single point with band energies (9 atoms, 3×3×3 k-mesh, bands at 3 k-points, spin-polarised): 12 s on 16 vCPUs (AMD EPYC).", "r²SCAN+U single point with independent-particle optics, 2 runs (9 atoms, 6×6×6 k-mesh, spin-polarised): 21 s (1 k-point for the optics, 24 empty bands) and 2.9 min (40 empty bands) on 4 vCPUs (AMD EPYC).", "Together these used 16 vCPU-minutes."]}}